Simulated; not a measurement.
{"step": "NiCp(NO)* → Ni(NO)* + (Cp)*", "covered_by": "I*, 6 in the cell, or 5.2 a nm²", "abbreviations": {"Cp": "cyclopentadienyl, C5H5"}, "face": "NiSi₂(111)", "about": "Part of a network of reactions for the thermal atomic layer deposition of NiSi2 on itself. The slab was cut from the crystal at rev-vdW-DF2's lattice (a = 5.437 Å), and is 10.9 Å thick, with its lowest 50% of atoms held and Si outermost. In rev-vdW-DF2 it had the lowest surface energy of 18 endings of 9 low-index faces that aren't polar, each in its smallest cell, at chemical potentials midway between those of the film's equilibria with its two neighbouring solids. In rev-vdW-DF2's tests of this slab with Cl, CO and an adatom, a finer k-mesh than the energies' moved an energy of adsorption by up to 0.02 eV (2.5%), a wider cell (where the site was the same) by 0.009 eV (1.1%), and more held layers by 0.01 eV (1.2%), where the percentages are of those energies' mean size.", "method": "Plane-wave PAW DFT in our DFT code. rev-vdW-DF2 made the structures and vibrations, from starts that learned potentials proposed, and r²SCAN+rVV10, optB88-vdW and RPBE are single points on those structures. optB88-vdW is close kin to rev-vdW-DF2, so their agreement shows little. RPBE has no dispersion, so it binds large fragments too weakly, to the slab and to each other. A star marks what is adsorbed. Energies are electronic, with no zero-point energy unless they say so. PET-MAD ran with D3 dispersion. The slab is Ni36Si72, with its lowest 54 atoms held, in a cell of 1.15 nm² by 30 Å, with a dipole correction. Its k-mesh is 2×2 shifted for structures and 3×3 shifted for energies, which are extrapolated from a Gaussian smearing of 0.2 eV. Each energy had a search for lower electronic states. rev-vdW-DF2's also tested for a magnet, and the other methods have spin only where it found one. In a bond or a structure the slab's atoms are marked (s) and the layer's (l), and z is from the slab's highest atom under the layer alone. Atoms count as bonded within 1.22 times the sum of their covalent radii plus 0.1 Å, and hollows of different stacking aren't told apart. Wavenumbers are with the slab held still, so by the reduced mass the stretch of a bond to one of its atoms is too low, by up to about half where that atom is much the lighter. The layer is held still too, so the stretch of a heavy atom's bond to one of its light atoms can be several times too low. The layer's copies are spectators, and whatever the equation names is added to them. Every structure has that same count, which stay whole on the slab but are arranged anew, and its energy is taken against the layer alone, as its own search arranged it, which needn't be the lowest way. What is added can squeeze the spectators into the rest of a small cell, which can cost more than on a wide face at this coverage. Only a metal atom that is added, bare or in a complex, may bond to spectators, and not if one of its ligands is their like. Any other bond to one counts as another species, and so as another step. Whether such a layer would form, or last at a process's temperature, isn't tested here. Each reactant and product is at its lowest found, in a cell of its own with the whole layer. But NiCp(NO)* was sought by landing the free molecule, so a lower form may lie behind a barrier. A path may pass through such a form, and the values still count from the given one.", "the_layer_alone_in_rev-vdW-DF2": {"copies_by_their_bonds": {"I to 1 Si": 6}}, "search": "The learned potential PET-MAD began 32 scans, tried tops in 64 further arrangements of the spectators, and refined the lowest. A further search put DFT's top on the clean face among the spectators. DFT tried only the lowest few paths, and a lower one may exist. Moves between sites, of the spectators too, are taken to be faster than the step.", "known_errors": ["Against 15 barriers of small molecules on Ru, Rh, Ir and NiAl, derived from measurements (three are those of functionals that match molecular beams, one of them RPBE), the mean absolute error was 0.41 eV (46% of the mean size) in rev-vdW-DF2, 0.50 (55%) in r²SCAN+rVV10, 0.35 (39%) in optB88-vdW and 0.16 (18%) in RPBE. On average rev-vdW-DF2 put the 7 from the gas 0.56 eV (77%) too low, the 5 splittings on the surface 0.29 eV (31%) too low and the 3 recombinations 0.28 eV (22%) too high. In rev-vdW-DF2, 29 differences between them of over 0.2 eV (0.87 on average) were 58% off, and 86% had the right sign. So rev-vdW-DF2 missed our pass mark (0.2 eV and 25%, with differences under 50% off and 85% right in sign). RPBE met it. Trends between faces are barely tested. No measured case had a halogen, a precursor or a large ligand, or was on Mo or a silicide.", "In all 26 whole reactions that were checked against tabulated enthalpies (of metal halides, carbonyls and RuO₄), all four methods put the way from the gaseous precursor to the film too far uphill, by a mean 1.6 to 1.9 eV a molecule (47% to 57% of the mean size). Their spread doesn't show this error, and how it's shared among the steps is unknown.", "That check is of clean faces. Among spectators only two values were checked, water's binding among O on Ru and CO's barrier to burning among O on Rh (with 0.44 of a layer, against the measured 0.5), and the mean absolute error was 0.18 eV (20% of the mean size) in rev-vdW-DF2, 0.33 (37%) in r²SCAN+rVV10, 0.18 (21%) in optB88-vdW and 0.27 (30%) in RPBE. These are too few for a pass.", "A lower arrangement may exist. A fragment that is no step's reactant has seldom had such a start.", "Of 161 random states and tops on covered faces, a search twice as long from another seed found one lower by over 0.1 eV for 29 (18%), by 1.12 eV at most, and only a higher one for 25. It found one for 1 of the 2 that had none.", "In 14 random cases with no spin in the narrower cells, VASP's r²SCAN+rVV10 gave the saddles' heights over their two ends within 0.008 eV of this program's on average (1.0% of their mean size), and 0.04 eV at worst."], "outcome": "The top is a saddle that was converged on DFT's forces, with a negative curvature along its mode. DFT relaxations from its two sides gave the structures before and after it. Those could stop at 0.05 eV/Å, so either may be a shelf and no true minimum.", "top_above_the_reactants_eV": {"covered": {"r²SCAN+rVV10": 0.79, "optB88-vdW": 0.77, "RPBE": 0.71}, "clean": {"rev-vdW-DF2": 0.23, "r²SCAN+rVV10": 0.38, "optB88-vdW": 0.29, "RPBE": 0.17}}, "top_above_the_free_molecule_eV": {"covered": {"r²SCAN+rVV10": -0.17, "RPBE": 2.06, "signs": "differ"}, "clean": {"rev-vdW-DF2": -1.31, "r²SCAN+rVV10": -1.46, "optB88-vdW": -1.43, "RPBE": -0.02}}, "rise_of_the_top_from_the_clean_face_eV": {"r²SCAN+rVV10": 1.29, "optB88-vdW": 1.37, "RPBE": 2.08, "signs": "agree"}, "entrance": "PET-MAD pressed the molecule through the layer onto the slab and lifted it off in several ways, and DFT relaxed only the highest point of the lowest one or two, with the height of its centre held and springs that keep its bonds from stretching far, which can raise it. A point whose layer then moved by over 0.8 Å is passed over, so the easiest way in may be lower. It lay 2.8 Å from the slab, and at 0.04 eV against the free molecule in rev-vdW-DF2. So no clear barrier over the gas was seen, but the potential may hide one further in.", "rates": {"about": "By transition-state theory, at kT/h over the highest in free energy of the top and the two sides, with no tunnelling, diffusion or count of equivalent paths. Where two fragments meet, a constant is per site, and is to be multiplied by both coverages. The adsorbate's atoms vibrate harmonically on a rigid slab, with imaginary modes and those under 50 cm⁻¹ raised to that, which understates the entropy of what is loosely bound. They leave out the layer's own vibrations and the entropy of its arrangements. The products apart have no energy here, so no rise to them is counted.", "°C": [200, 300, 400], "forward": {"rev-vdW-DF2_zero_point_change_to_the_top_eV": -0.02, "rev-vdW-DF2_prefactor_over_the_top_at_300_°C_per_s": "1.2e+13", "log10_rate_constant_per_s": {"rev-vdW-DF2": [4.9, 6.4, 7.4], "r²SCAN+rVV10": [4.8, 6.3, 7.3], "optB88-vdW": [5.0, 6.4, 7.5], "RPBE": [5.7, 7.0, 7.9], "range": [0.9, 0.7, 0.6], "range_without_RPBE": [0.2, 0.1, 0.2]}}, "from_the_gas": {"about": "Of an ideal gas that is trapped at every collision, and then either leaves or takes this step, on 15 sites a nm². It assumes a free way to where the path begins, which may be a ready hole in the layer, so the real chance may be orders of magnitude lower.", "collisions_per_site_and_s_at_10_Pa": [6500.0, 5900.0, 5500.0], "log10_chance_per_collision_if_the_way_in_is_free": {"rev-vdW-DF2": [-5.7, -5.5, -5.3], "r²SCAN+rVV10": [-3.4, -3.6, -3.8], "optB88-vdW": [-4.7, -4.6, -4.6], "RPBE": [-27.2, -23.3, -20.5], "range": [23.8, 19.7, 16.7], "range_without_RPBE": [2.3, 1.9, 1.5]}}}, "in_rev-vdW-DF2": {"apart": {"NiCp(NO)*": "Ni to 1 Ni and 2 Si; C to 1 Si; N to 1 Si; Ni to a spectator's I"}, "along_the_path": {"before": {"eV_against_the_top_on_the_structures_mesh": -0.74, "parting_Ni1–C4_Å": 2.15, "bonded": "Ni to 1 Ni and 2 Si; C to 1 Si; N to 1 Si; Ni to a spectator's I"}, "top": {"eV_against_the_top_on_the_structures_mesh": 0.0, "parting_Ni1–C4_Å": 2.92, "bonded": "Ni to 1 Ni and 3 Si; C to 1 Si; N to 1 Si; Ni to a spectator's I"}, "after": {"eV_against_the_top_on_the_structures_mesh": -0.3, "parting_Ni1–C4_Å": 3.67, "bonded": "Ni to 3 Ni and 4 Si; C to 1 Si; N to 1 Si; Ni to a spectator's I"}}, "at_the_top": {"bonds_to_the_slab_Å": {"Ni1–Si(s)": [2.25, 2.64, 2.73], "Ni1–Ni(s)": [2.57], "C10–Si(s)": [1.99], "N12–Si(s)": [1.81]}, "own_bonds_Å": {"C2–C4": 1.37, "C4–C6": 1.45, "C6–C8": 1.36, "C2–C10": 1.5, "C8–C10": 1.49, "Ni1–N12": 1.85, "N12–O13": 1.22}, "bader_charge_e": -1.1, "bader_charges_e": {"Ni1": 0.26, "C2": -0.08, "C4": -0.04, "C6": -0.01, "C8": -0.04, "C10": -0.57, "N12": -0.47, "O13": -0.39}, "work_function_eV": {"the_layer_alone": 5.11, "with_it": 4.82}, "wavenumbers_cm-1": "96i 82 89 113 126 140 162 196 212 236 266 321 389 532 540 623 729 753 795 805 890 905 920 950 993 1019 1070 1097 1162 1259 1361 1414 1444 1522 2891 3103 3122 3128 3183", "to_the_nearest_spectators_Å": ["Ni1–I(l) 2.57", "H9–I(l) 2.81", "H9–I(l) 2.84"], "structure_Å": "Ni1 0.00 0.00 1.09; C2 1.15 2.43 2.26; H3 2.11 2.23 1.80; C4 0.64 1.75 3.33; H5 1.08 0.87 3.79; C6 -0.52 2.47 3.83; H7 -1.11 2.17 4.69; C8 -0.72 3.57 3.06; H9 -1.46 4.35 3.22; C10 0.31 3.64 1.99; H11 0.91 4.57 2.10; N12 -1.74 0.42 1.58; O13 -2.27 0.44 2.67; Si(s) -0.26 -0.57 -1.56; Ni(s) -0.28 1.62 -0.88; Si(s) -2.26 0.56 -0.14; Si(s) 1.79 0.65 -0.12; Si(s) -0.21 3.84 0.08; I(l) -0.01 -2.17 2.47; I(l) -2.11 6.97 2.46; I(l) -4.05 3.48 2.40"}}, "notes": ["NiCp(NO)* is bound differently on the clean face (Ni to 1 Si; N to 1 Ni and 1 Si; O to 1 Si), so the two faces' values are of unlike states.", "In RPBE the reactant lies above the free molecule at this structure, so barriers and rates from that state mean little there."], "doubts": ["Some of these results are doubtful; see the notes after them."], "notes_on_the_results": {"doubts": ["In rev-vdW-DF2 1 of 6 starts of NiCp(NO)* didn't stay as they were. The lowest of those moved an atom of the surface by 1.8 Å, 0.02 eV below the given state, which may be short-lived."]}, "run_times": ["a search for a fragment's layers with the learned potential PET-MAD (119 atoms): 1,634 s on 16 vCPUs (AMD EPYC).", "anneals by molecular dynamics, and relaxations with a learned potential, and not DFT (114 atoms): 97 s on one shared H100.", "relaxations with a learned potential, and not DFT (114 atoms): 1 s on one shared H100.", "rev-vdW-DF2 relaxation of a slab in our DFT code, 4 runs (114 atoms): 87 to 103 s each on 16 vCPUs (AMD EPYC).", "rev-vdW-DF2 single point on a slab in our DFT code, with a search for lower electronic states, 4 runs (114 to 127 atoms): 47 to 635 s each on 16 vCPUs (AMD EPYC, Intel Xeon).", "a search for a fragment's poses with the learned potential PET-MAD (121 atoms): 2,072 s on 16 vCPUs (Intel Xeon).", "a search for a step's saddles with the learned potential PET-MAD, 3 runs (121 to 127 atoms): 1,978 to 2,408 s each on 16 vCPUs (AMD EPYC, Intel Xeon).", "a search for a fragment's poses among spectators with the learned potential PET-MAD (127 atoms): 1,641 s on 16 vCPUs (Intel Xeon).", "rev-vdW-DF2 search for a saddle and its ends in our DFT code, with the learned potential PET-MAD choosing the steps, 3 runs (127 atoms): 1,258 to 1,747 s each on 16 vCPUs (AMD EPYC, Intel Xeon).", "r²SCAN+rVV10 single point on a slab in our DFT code, with a search for lower electronic states, 2 runs (114 to 127 atoms): 243 to 1,068 s each on 16 vCPUs (AMD EPYC, Intel Xeon).", "optB88-vdW single point on a slab in our DFT code, with a search for lower electronic states, 2 runs (114 to 127 atoms): 90 to 95 s each on 16 vCPUs (AMD EPYC, Intel Xeon).", "RPBE single point on a slab in our DFT code, with a search for lower electronic states, 2 runs (114 to 127 atoms): 74 to 93 s each on 16 vCPUs (AMD EPYC, Intel Xeon).", "rev-vdW-DF2 force constants of an adsorbate by finite differences in our DFT code, 3 runs (127 atoms): 765 to 2,244 s each on 16 vCPUs (Intel Xeon)."]}